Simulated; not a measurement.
{"formula": "GeAs4S8", "space_group": "F-43m", "property": "electronic permittivity and Born charges", "method": {"name": "HSE06 perturbation theory, with the ions held, on the structure from r²SCAN", "program": "dft", "known_error": "In our tests of HSE06 on 19 crystals without moments, the electronic permittivity was typically 2% from the measured one, and at worst 35% too low, but no tested crystal was molecular or hydrogen-bonded."}, "notes": ["Those differ slightly, which adds to the error of any difference between the runs, and can by itself fail a check.", "The indices and the reflectance, at normal incidence, hold well below the gap and above the vibrations, and the polarisability is by Clausius and Mossotti's relation.", "Tensors have x along a and y in the plane of a and b, and a Born tensor is that of the atom at its site's listed position, with a row for each direction of the field. An element's sites are numbered in the structure's order.", "The structure's stability wasn't tested in HSE06."], "caution": "Some of these results are doubtful; see the notes after them.", "structure": {"cell": {"a": 10.576}, "sites": [["Ge", "4a", 0, 0, 0], ["As", "16e", 0.3857, 0.3857, 0.3857], ["S", "16e", 0.1213, 0.1213, 0.1213], ["S", "16e", 0.615, 0.615, 0.615]], "relaxed_in": "r²SCAN", "starting_structure": "a calculated one from the Open Quantum Materials Database"}, "values": {"electronic_permittivity": 9.66, "refractive_index": 3.11, "principal_refractive_indices": [3.108, 3.108, 3.108], "birefringence": 0.0, "reflectance_below_the_gap": 0.263, "electronic_polarisability_Å3_per_formula_unit": 52.4, "electronic_permittivity_tensor": [[9.66, 0, 0], [0, 9.66, 0], [0, 0, 9.66]], "born_charges_e": [{"site": "Ge", "mean": 2.8}, {"site": "As", "mean": 4.27, "tensor": [[4.27, 1.21, 1.21], [1.21, 4.27, 1.21], [1.21, 1.21, 4.27]]}, {"site": "S1", "mean": -2.89, "tensor": [[-2.89, -0.39, -0.39], [-0.39, -2.89, -0.39], [-0.39, -0.39, -2.89]]}, {"site": "S2", "mean": -2.08, "tensor": [[-2.08, 0.57, 0.57], [0.57, -2.08, 0.57], [0.57, 0.57, -2.08]]}]}, "ground_state": {"method": "r²SCAN", "program": "dft", "energy_above_hull_meV_per_atom": 93, "magnetic_order": "none"}, "notes_on_the_results": {"notes": ["The field's first k-mesh was too coarse, so HSE06's response is from a finer one.", "Where the gap without exact exchange is narrow or closed, as it is here, HSE06's electronic permittivity can be far off.", "The remaining notes are on the crystal's structure and ground state.", "In a separate calculation of its elastic constants at 0 K, a strain lowered the structure's energy, so it came out mechanically unstable. These values are for it undistorted.", "In our tests on crystals of molecules, so narrow a gap in r²SCAN was typically 25 to 40% narrower than HSE06's, which may itself be too narrow."]}, "run_times": {"this_property": ["HSE06 single point (13 atoms, 16 k-points): 9 s on 16 vCPUs (AMD EPYC).", "HSE06 DFPT permittivity and Born charges with their ground state (13 atoms, 16 k-points): 2.4 min on 16 vCPUs (AMD EPYC).", "HSE06 DFPT permittivity and Born charges with their ground state (13 atoms, 4×4×4 k-mesh, 6×6×6 k-mesh for the field's response in a reduced basis, 2×2×2 k-mesh for the exact exchange in that response): 6.7 min on 32 vCPUs (AMD EPYC).", "r²SCAN DFPT permittivity and Born charges with their ground state (13 atoms, 16 k-points): 62 s on 4 vCPUs (AMD EPYC).", "r²SCAN DFPT permittivity and Born charges with their ground state (13 atoms, 4×4×4 k-mesh, further k-points of its own for the field's response): 19 s on 16 vCPUs (AMD EPYC).", "Together these used 4.4 vCPU-hours."]}}